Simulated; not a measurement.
{"fragment": "Ta((CH3)3CN)(N(CH3)2)3", "formula": "TaC10H27N4", "face": "TaSi₂(10-12)", "about": "Part of a network of reactions for the thermal atomic layer deposition of TaSi2 on itself. The slab was cut from the crystal at rev-vdW-DF2's lattice (a = 4.800, c = 6.586 Å), and is 7.6 Å thick, with its lowest 52% of atoms held and Si outermost. In rev-vdW-DF2 it had the lowest surface energy of 24 endings of 6 low-index faces that aren't polar, each in its smallest cell, at chemical potentials midway between those of the film's equilibria with its two neighbouring solids. In rev-vdW-DF2's tests of this slab with Cl, CO and an adatom, a finer k-mesh than the energies' moved an energy of adsorption by up to 0.009 eV (0.6%), a wider cell (where the site was the same) by 0.01 eV (0.7%), and more held layers by 0.06 eV (3.8%), where the percentages are of those energies' mean size.", "method": "Plane-wave PAW DFT. rev-vdW-DF2 made the structures and vibrations, from starts that learned potentials proposed, and r²SCAN+rVV10, optB88-vdW and RPBE are single points on those structures. optB88-vdW is close kin to rev-vdW-DF2, so their agreement shows little, and RPBE has no dispersion, so it binds large fragments too weakly. A star marks what is adsorbed. Each fragment is alone in its cell on a clean face, where a film that grows is crowded and rough. Energies are electronic, with no zero-point energy unless they say so. The slab is Ta36Si80, with its lowest 60 atoms held, in a cell of 2.04 nm² by 27.5 Å, with a dipole correction. Its k-mesh is 2×2 shifted for structures and 2×2 shifted for energies, which are extrapolated from a Gaussian smearing of 0.2 eV. Each energy had a search for lower electronic states. rev-vdW-DF2's also tested for a magnet, and the other methods have spin only where it found one. Free molecules and solids were relaxed in rev-vdW-DF2 too, in cells and meshes of their own, and each method has one cutoff for them and the slab. Atoms count as bonded within 1.22 times the sum of their covalent radii plus 0.1 Å, and hollows of different stacking aren't told apart. Wavenumbers are with the slab held still, so by the reduced mass the stretch of a bond to one of its atoms is too low, by up to about half where that atom is much the lighter.", "search": "The learned potential PET-MAD relaxed 112 starts, which were made by bringing the free molecule down onto the face, and as that could put its centre on the slab, 72 more that were docked. It then tried 96 changes to the lowest. Another learned potential relaxed 144 more starts. DFT relaxed 4 of the proposed structures. Its metal stayed off the slab. ", "known_errors": ["Against 9 binding energies of H, O and small molecules on Ru, Rh and Ir, derived from measurements, the mean absolute error was 0.33 eV (29% of the mean size) in rev-vdW-DF2, 0.49 (43%) in r²SCAN+rVV10, 0.33 (29%) in optB88-vdW and 0.29 (25%) in RPBE. In rev-vdW-DF2, all of them were too strong. RPBE's error is mostly that of NH₃ and two alkanes, which it binds too weakly or not at all. In rev-vdW-DF2, 7 differences between them of over 0.2 eV (0.61 on average) were 25% off, and 100% had the right sign. So rev-vdW-DF2 missed our pass mark (0.2 eV and 25%, with differences under 50% off and 85% right in sign). Trends between faces are barely tested. No measured case had a halogen, a precursor or a large ligand, or was on Mo or a compound.", "In all 26 whole reactions that were checked against tabulated enthalpies (of metal halides, carbonyls and RuO₄), all four methods put the way from the gaseous precursor to the film too far uphill, by a mean 1.6 to 1.9 eV a molecule (47% to 57% of the mean size). Their spread doesn't show this error, and how it's shared among the steps is unknown.", "A random 75 early fragments were searched again, about three times as hard and from another seed. In rev-vdW-DF2 that found a state over 0.1 eV lower (3% of a mean formation energy) in 6 of them, by at most 0.8 eV. The larger ones among them had had about 50 to 65 starts on PET-MAD, where later ones have 112."], "adsorption_energy_eV": {"reaction": "Ta((CH3)3CN)(N(CH3)2)3(g) → Ta((CH3)3CN)(N(CH3)2)3*", "rev-vdW-DF2": -2.3, "r²SCAN+rVV10": -2.58, "optB88-vdW": -2.41, "RPBE": 0.19, "range": "2.77 eV, 148% of their mean size (0.28 eV without RPBE)", "signs": "differ, but only by RPBE's"}, "formation_energy_eV": {"reaction": "Ta(solid) + 10 CH4(g) + 4 NH3(g) → Ta((CH3)3CN)(N(CH3)2)3* + 12.5 H2(g)", "rev-vdW-DF2": 5.46, "r²SCAN+rVV10": 6.29, "optB88-vdW": 4.96, "RPBE": 10.11, "range": "5.15 eV, 77% of their mean size (1.33 eV without RPBE)", "signs": "agree"}, "desorption": {"about": "Whole, by detailed balance with an ideal gas, assuming that every collision sticks with no barrier, on 15 sites a nm². It may react sooner. The adsorbate's atoms vibrate harmonically on a rigid slab, with imaginary modes and those under 50 cm⁻¹ raised to that, which understates the entropy of what is loosely bound.", "°C": [200, 300, 400], "rev-vdW-DF2_zero_point_change_on_adsorbing_eV": 0.15, "free_energy_of_adsorption_at_10_Pa_eV": {"rev-vdW-DF2": [-0.42, -0.05, 0.31], "r²SCAN+rVV10": [-0.71, -0.34, 0.02], "optB88-vdW": [-0.53, -0.16, 0.2]}, "log10_rate_constant_per_s": {"rev-vdW-DF2": [-0.9, 3.1, 5.9], "r²SCAN+rVV10": [-3.9, 0.6, 3.7], "optB88-vdW": [-2.1, 2.1, 5.0], "range": [3.0, 2.5, 2.2]}, "unbound_at_this_structure_or_too_weakly_bound_for_a_rate_in": ["RPBE"]}, "in_rev-vdW-DF2": {"bonded": "Ta to 2 Si and 1 Ta; N to 1 Si (×2)", "bonds_to_the_slab_Å": {"Ta1–Si(s)": [3.0, 3.07], "Ta1–Ta(s)": [3.32], "N20–Si(s)": [1.88], "N38–Si(s)": [1.89]}, "own_bonds_Å": {"C2–C6": 1.54, "C6–C7": 1.54, "C6–C11": 1.54, "Ta1–N15": 1.79, "C6–N15": 1.46, "Ta1–N20": 2.31, "C16–N20": 1.48, "N20–C21": 1.48, "Ta1–N29": 1.97, "C25–N29": 1.46, "N29–C30": 1.45, "Ta1–N38": 2.31, "C34–N38": 1.48, "N38–C39": 1.48}, "bader_charge_e": -0.48, "bader_charges_e": {"Ta1": 2.12, "C2": 0.03, "C6": 0.39, "C7": 0.02, "C11": 0.02, "N15": -1.14, "C16": 0.28, "N20": -1.39, "C21": 0.3, "C25": 0.29, "N29": -1.11, "C30": 0.34, "C34": 0.28, "N38": -1.38, "C39": 0.3}, "work_function_eV": {"clean": 4.95, "with_it": 3.78}, "d_band_centre_of_the_bonded_atoms_when_clean_eV": 0.62, "largest_move_of_a_slab_atom_Å": 0.15, "wavenumbers_cm-1": "37 40 56 62 66 69 79 109 112 131 139 152 169 179 180 201 208 223 226 239 252 260 270 278 288 294 298 304 316 321 330 344 345 360 366 375 434 471 480 483 492 521 545 553 788 879 883 890 896 923 937 1005 1006 1011 1011 1032 1061 1072 1074 1101 1102 1116 1122 1131 1133 1134 1183 1189 1195 1199 1202 1240 1333 1335 1365 1375 1379 1387 1401 1405 1410 1411 1416 1417 1422 1424 1425 1426 1433 1435 1438 1440 1442 1444 1448 1449 1454 1460 1467 2879 2884 2896 2902 2905 2906 2919 2936 2942 2942 2950 2954 2966 2969 2970 2971 3000 3000 3004 3009 3013 3018 3021 3026 3035 3059 3103", "poses_and_their_eV_above_it_on_the_structures_mesh": [["Ta to 2 Si and 1 Ta; N to 1 Si (×2)", 0.0], ["Ta to 2 Si and 2 Ta; N to 1 Si (×2)", 0.09], ["Ta to 3 Si and 1 Ta; N to 1 Si (×3)", 0.27], ["Ta to 3 Si and 1 Ta; N to 1 Si (×2)", 0.4]], "structure_Å": "Ta1 0.00 0.00 2.25; C2 2.77 -0.07 5.11; H3 2.37 -1.09 5.15; H4 2.12 0.59 5.70; H5 3.76 -0.07 5.59; C6 2.90 0.42 3.66; C7 4.00 -0.41 2.97; H8 4.05 -0.19 1.89; H9 3.85 -1.49 3.10; H10 4.98 -0.15 3.41; C11 3.32 1.89 3.68; H12 2.59 2.51 4.21; H13 3.44 2.29 2.66; H14 4.29 1.99 4.20; N15 1.61 0.26 2.98; C16 -0.87 -3.03 2.39; H17 -0.93 -2.97 3.49; H18 -0.77 -4.09 2.10; H19 -1.80 -2.64 1.95; N20 0.30 -2.26 1.91; C21 1.53 -2.89 2.45; H22 2.41 -2.42 2.00; H23 1.54 -3.97 2.20; H24 1.57 -2.78 3.54; C25 -2.57 -0.50 3.61; H26 -3.19 0.28 4.09; H27 -2.82 -0.52 2.53; H28 -2.87 -1.48 4.04; N29 -1.15 -0.24 3.83; C30 -0.85 -0.20 5.25; H31 0.21 0.00 5.42; H32 -1.45 0.59 5.75; H33 -1.12 -1.16 5.73; C34 -1.96 2.48 2.47; H35 -2.01 2.33 3.56; H36 -2.66 1.79 1.98; H37 -2.26 3.51 2.23; N38 -0.58 2.23 2.01; C39 0.32 3.21 2.66; H40 0.33 3.03 3.75; H41 -0.04 4.23 2.47; H42 1.33 3.11 2.26; Ta(s) -1.31 -0.17 -0.80; Si(s) 0.26 -2.03 0.05; Si(s) -0.44 2.16 0.12"}, "run_times": ["a search for a fragment's poses with the learned potential PET-MAD (158 atoms): 2,536 s on 16 vCPUs (AMD EPYC).", "relaxations with a learned potential, and not DFT (158 atoms): 30 s on one shared H100.", "rev-vdW-DF2 relaxation of a slab, 5 runs (116 to 158 atoms): 125 to 1,766 s each on 16 vCPUs (AMD EPYC, Intel Xeon).", "rev-vdW-DF2 single point on a slab, with a search for lower electronic states, 4 runs (116 to 158 atoms): 71 to 527 s each on 16 vCPUs (AMD EPYC).", "r²SCAN+rVV10 single point on a slab, with a search for lower electronic states, 2 runs (116 to 158 atoms): 229 to 283 s each on 16 vCPUs (AMD EPYC).", "optB88-vdW single point on a slab, with a search for lower electronic states, 2 runs (116 to 158 atoms): 76 to 87 s each on 16 vCPUs (AMD EPYC, Intel Xeon).", "RPBE single point on a slab, with a search for lower electronic states, 2 runs (116 to 158 atoms): 64 to 118 s each on 16 vCPUs (AMD EPYC).", "rev-vdW-DF2 force constants of an adsorbate by finite differences in the DFT code, 7 runs (158 atoms): 1,523 to 5,379 s each on 16 vCPUs (AMD EPYC, Intel Xeon)."]}